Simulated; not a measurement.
{"formula": "SrEuTl2", "space_group": "P4/mmm", "property": "electric field gradients and quadrupole couplings", "method": {"name": "r²SCAN", "program": "dft", "known_error": "In our tests on 74 crystals, none a known magnet or with a U, 83 quadrupole couplings lay typically 10% from the measured ones, but small ones can be far off, and in four salts with nearly degenerate d orbitals Fe's Mössbauer splittings were mostly 1.6 to 3 times too large."}, "notes": ["The gradients are for atoms at rest. Vzz is the tensor's principal value of largest size. A coupling is the size of eQVzz/h, for the isotope's tabulated quadrupole moment Q (Stone, IAEA, INDC(NDS)-0833, 2021).", "Spin–orbit coupling is left out, which can move the gradients at and beside Eu and Tl. In our tests it moved some heavy elements' by next to nothing, and Bi's in Bi₂Se₃ by over half.", "We haven't compared a gradient at Eu with measurement, so the known error doesn't cover it.", "We haven't compared a gradient at Tl with measurement, so the known error doesn't cover it.", "The gradients are those of the magnetic state, whose order, uneven filling of the orbitals or slight distortion can give a site a gradient or an asymmetry that the structure's symmetry forbids. Where it makes a site's atoms differ, the largest is given. An NQR line leaves out the hyperfine field of that order, which would split it.", "The remaining notes are on the crystal's structure and ground state.", "r²SCAN puts Eu's filled 4f levels too high, which narrows the gap of a compound of divalent Eu or closes it, and its volume can be 5% too small.", "r²SCAN can choose the wrong magnetic order in a metal."], "caution": "Some of these results are doubtful; see the notes after them.", "values": {"sites": {"Sr": {"Vzz_1e21_V_per_m2": -1.29, "asymmetry": 0.04, "isotope": "87Sr", "quadrupole_coupling_size_MHz": 9.51, "highest_NQR_line_MHz": 1.58}, "Eu": {"Vzz_1e21_V_per_m2": 2.41, "asymmetry": 0.12, "Vzz_axis": "along c", "isotope": "151Eu", "quadrupole_coupling_size_MHz": 52.6, "highest_NQR_line_MHz": 15.7}, "Tl": {"Vzz_1e21_V_per_m2": -0.75, "asymmetry": 0.64}}}, "structure": {"cell": {"a": 4.018, "c": 8.005}, "sites": [["Sr", "1a", 0, 0, 0], ["Eu", "1b", 0, 0, 0.5], ["Tl", "2h", 0.5, 0.5, 0.2637]], "relaxed_in": "r²SCAN", "starting_structure": "a calculated one from the Open Quantum Materials Database"}, "ground_state": {"method": "r²SCAN", "program": "dft", "energy_above_hull_meV_per_atom": 0, "magnetic_order": "antiferromagnetic"}, "notes_on_the_results": {"notes": ["At Sr and Tl, a coarser mesh of k-points may change the gradient by up to a quarter, or by 0.04 × 10²¹ V/m² where it is small."]}, "run_times": {"this_property": ["r²SCAN single point with electric field gradients, 2 runs (8 atoms, spin-polarised): 30 s (720 k-points) and 1.9 min (1,536 k-points) on 16 vCPUs (Intel Xeon)."]}}